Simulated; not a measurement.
{"subject": "Diffusion of one Sb adatom on monolayer h-BN", "series": ["Adatoms on monolayer h-BN, in which the adatom changes", "Sb adatoms on free-standing monolayers, in which the monolayer changes"], "substrate": "The cell has B₂₅N₂₅ and one adatom, in 12.50 × 12.50 Å at 60°, and is 15.5 Å high. The sheet is free-standing, with no atom held, and its unstrained r²SCAN+rVV10 lattice constant is 2.499 Å. The clean slab was relaxed in each semilocal method, also from one random shake, which found nothing lower by over 0.02 eV.", "method": {"r²SCAN+rVV10": "Plane-wave PAW in the DFT code, with a cutoff of 510 eV (the middle of a smooth one), 2 × 2 k-points centred on Γ, Gaussian smearing of 0.01 eV extrapolated to zero, and a dipole correction. Spin is collinear, with a free moment. Each site and saddle is converged to 0.03 eV/Å on DFT's own forces, and each saddle's DFT curvature along its path is negative or nearly zero, unless a doubt says otherwise. Forces had an SCF tolerance of 1e-6 eV an atom, which is looser than the default. Each energy had the default, and the program's search for lower electronic states.", "rev-vdW-DF2": "Converged in the same way at its own lattice constant (+0.4%), with a cutoff of 510 eV. r²SCAN+rVV10's points didn't give its barriers, so it had a search of its own, from those paths.", "PBEsol": "Converged in the same way at its own lattice constant (+0.2%), with a cutoff of 510 eV. r²SCAN+rVV10's points didn't give its barriers, so it had a search of its own, from those paths.", "HSE06+D3(BJ)": "Single points on r²SCAN+rVV10's structures, at 510 eV, with the search for lower electronic states. D3 has its published weights, under which its coefficients can jump along a path, so the barriers are HSE06's without it. Only each route's highest saddle was repeated.", "search": "The learned potential PET-MAD-S v1.6.0 and then PET-OMat-S v1.0.0, corrected to this case's 194 r²SCAN+rVV10 points, proposed the structures. From 6 unlike places it found 3 sites and traced 6 paths between sites. Exchange with the surface's atoms isn't covered. Every energy here is DFT's, but which sites a saddle joins, and the stability of each point in other directions, rest on that corrected potential.", "left_out": "The energies have no zero-point or thermal part, and no spin–orbit coupling. The cell is neutral, and the surface has no defects but those named."}, "known_errors": ["Against 87 measured barriers on flat faces, mostly of metals, r²SCAN+rVV10's median error is 26% (0.08 eV), more often too high than too low, which misses our mark of 20%. Between cases that share an adatom or a substrate and differ by over 0.1 eV, it has the right order in 169 of 186 pairs, with a mean error of 47% of the mean difference. The measurements have errors too, and those of different laboratories sometimes differ severalfold. Only 9 of them aren't on metals (Ge(001), Si(001), TiO2(110), graphene), and there the median error is 31% (0.09 eV), or 26% in PBEsol.", "Against 26 measured adsorption energies of metal atoms, nearly all on metals, r²SCAN+rVV10's median error is 26% (0.53 eV; always guessing the measured median gives 15%), and it binds too strongly in 21. That misses our mark of 10%.", "A harder search from other starts, begun on another potential, was made for 10 random cases of this sort. It changed 1 of 8 barriers by over 0.03 eV (+0.03 eV), and 1 more had a value in only one of the searches. Rearranged structures are only met by chance, and it met one over 0.1 eV below the usual search's lowest in none of those cases. In one its lowest site was 0.4 eV (15%) higher.", "In 5 random cases on sheets, a wider cell changed barriers by a mean of 0.01 eV (2% of their mean size) and at most 0.02 eV, and adsorption energies by a mean of 0.03 eV (1% of their mean size) and at most 0.08 eV. In 1 case the larger cell gave no barrier."], "meanings": "An adsorption energy is from the clean slab and the free atom, and is negative where the atom binds. A barrier for hopping is the highest saddle on the lowest route that was found from the adatom's lowest site to a copy of it, less that site's energy. A structure counts as rearranged, and not as a site, if an atom of the slab has left its place, or if the adatom lies over 2 Å below where it would touch the slab from above (by covalent radii).", "energies_eV": {"adsorption energy": {"r²SCAN+rVV10": -0.166, "rev-vdW-DF2": -0.176, "PBEsol": -0.047, "HSE06+D3(BJ)": -0.245}}, "not_found": ["r²SCAN+rVV10 has no barrier for hopping in the easiest direction, as it didn't converge on a saddle at the top of the path.", "rev-vdW-DF2 has no barrier for hopping in the easiest direction, as it didn't converge on the starting site.", "PBEsol has no barrier for hopping in the easiest direction, as it didn't converge on the starting site."], "agreement_between_methods": ["The adsorption energy spans 0.198 eV among these 4 methods, or 125% of their mean size.", "They agree on the sign of each energy that more than one of them gives."], "sites_and_saddles_in_r²SCAN+rVV10": {"lowest site": {"place": "a hexagon's centre", "nearest_neighbours_A": "1 B at 3.83, 1 N at 3.85, 1 N at 3.86, 1 B at 3.87, 1 B at 3.88, 1 N at 3.89, 1 N at 4.54, 1 B at 4.56, 1 B at 4.57", "height_over_the_clean_slab's_outermost_atom_A": 3.56, "most_displaced_atom_of_the_slab": "N, by 0.03 Å", "adatom's_Bader_charge_e": 0.02, "adatom's_Hirshfeld_moment_muB": 2.85, "cell's_moment_muB": 3.0, "highest_filled_and_lowest_empty_level_at_the_sampled_k_points_from_the_vacuum_eV": {"r²SCAN+rVV10": [-5.7, -3.01], "HSE06+D3(BJ)": [-6.0, -2.98]}, "atoms_around_the_adatom_A": "Sb 0.00 0.00 0.00; B 1.17 0.69 -3.58; N 1.17 -0.75 -3.59; N -0.08 1.42 -3.59; B -0.08 -1.47 -3.58; B -1.33 0.69 -3.58; N -1.33 -0.75 -3.58"}, "other site 1": {"energy_over_the_lowest_site_eV": 0.001, "place": "the site above B", "nearest_neighbours_A": "1 B at 3.59, 1 N at 3.86, 1 N at 3.87, 1 N at 3.88", "height_over_the_clean_slab's_outermost_atom_A": 3.56, "most_displaced_atom_of_the_slab": "B, by 0.03 Å", "adatom's_Bader_charge_e": 0.02, "adatom's_Hirshfeld_moment_muB": 2.85, "cell's_moment_muB": 3.0, "highest_filled_and_lowest_empty_level_at_the_sampled_k_points_from_the_vacuum_eV": {"r²SCAN+rVV10": [-5.69, -3.01]}, "atoms_around_the_adatom_A": "Sb 0.00 0.00 0.00; B 0.01 -0.02 -3.59; N -1.24 0.70 -3.59; N 1.26 0.70 -3.59; N 0.01 -1.46 -3.59; B -1.24 2.15 -3.57; B 1.26 2.15 -3.57; B -2.49 -0.02 -3.57; B 2.51 -0.02 -3.57; B -1.24 -2.18 -3.57; B 1.26 -2.18 -3.57"}, "other site 2": {"energy_over_the_lowest_site_eV": 0.002, "place": "a bond's middle", "nearest_neighbours_A": "1 B at 3.59, 1 N at 3.63, 1 N at 3.98, 1 N at 3.99, 2 B at 4.03", "height_over_the_clean_slab's_outermost_atom_A": 3.5, "most_displaced_atom_of_the_slab": "N, by 0.04 Å", "adatom's_Bader_charge_e": 0.02, "adatom's_Hirshfeld_moment_muB": 2.84, "cell's_moment_muB": 3.0, "highest_filled_and_lowest_empty_level_at_the_sampled_k_points_from_the_vacuum_eV": {"r²SCAN+rVV10": [-5.65, -3.02]}, "atoms_around_the_adatom_A": "Sb 0.00 0.00 0.00; B -0.58 -0.32 -3.53; N 0.67 0.40 -3.54; N -0.58 -1.76 -3.52; N -1.83 0.40 -3.52; B 1.92 -0.32 -3.52; B 0.67 1.85 -3.52"}}, "in_the_other_searches": {"rev-vdW-DF2": {"lowest site": {"place": "a hexagon's centre", "nearest_neighbours_A": "1 N at 3.83, 2 B at 3.85, 2 N at 3.90, 1 B at 3.92, 1 B at 4.52", "size_of_the_adatom's_moment_muB": 2.84}}, "PBEsol": {"lowest site": {"place": "the site above B", "nearest_neighbours_A": "1 B at 3.62, 1 N at 3.88, 1 N at 3.90, 1 N at 3.91", "size_of_the_adatom's_moment_muB": 2.85}}}, "clean_surface": {"band_edges_on_a_Γ_centred_3x3_mesh_from_the_vacuum_eV": {"r²SCAN+rVV10": [-6.04, -0.84], "HSE06+D3(BJ)": [-6.57, -0.9]}, "the_same_at_the_k_points_of_the_adatom's_runs,_which_can_miss_the_edges": {"r²SCAN+rVV10": [-6.23, -0.84], "HSE06+D3(BJ)": [-6.77, -0.9]}}, "free_atom": {"moment_muB": {"r²SCAN+rVV10": 3.0, "rev-vdW-DF2": 3.0, "PBEsol": 3.0, "HSE06+D3(BJ)": 3.0}}, "run_times": ["r²SCAN+rVV10 scan of a sheet's lattice constant in the DFT code (2 atoms): 7 s on 8 vCPUs (AMD EPYC).", "r²SCAN+rVV10 relaxation of a clean slab (50 atoms): 38 s on 16 vCPUs (AMD EPYC).", "search for sites and paths on the learned potential PET-MAD-S v1.6.0 (51 atoms): 51 s on 8 vCPUs (AMD EPYC).", "r²SCAN+rVV10 single points that steer the search in the DFT code, 8 runs (51 atoms): 10 to 19 s each on one H100.", "search for sites and paths on the learned potential PET-OMat-S v1.0.0, corrected to the DFT points so far, 37 runs (51 atoms): 69 to 1,972 s each on 8 vCPUs (AMD EPYC, Intel Xeon).", "r²SCAN+rVV10 points that settle a minimum, and its search for lower states, in the DFT code, 9 runs (51 atoms): 32 to 82 s each on one H100.", "r²SCAN+rVV10 points that settle a saddle, and its search for lower states, in the DFT code, 12 runs (51 atoms): 43 to 142 s each on one H100.", "r²SCAN+rVV10 single point of a clean slab, with the search for lower states, in the DFT code (50 atoms): 35 s on 16 vCPUs (AMD EPYC).", "r²SCAN+rVV10 states of a free atom in the DFT code (1 atoms): 122 s on 8 vCPUs (AMD EPYC).", "r²SCAN+rVV10 single point of a clean slab, for its band edges, in the DFT code (50 atoms): 6 s on one H200.", "rev-vdW-DF2 scan of a sheet's lattice constant in the DFT code (2 atoms): 8 s on 8 vCPUs (AMD EPYC).", "rev-vdW-DF2 relaxation of a clean slab, 2 runs (50 atoms): 7 to 60 s each on 16 vCPUs (AMD EPYC).", "rev-vdW-DF2 single point of a clean slab, with the search for lower states, in the DFT code (50 atoms): 23 s on 16 vCPUs (AMD EPYC).", "rev-vdW-DF2 states of a free atom in the DFT code (1 atoms): 109 s on 8 vCPUs (Intel Xeon).", "rev-vdW-DF2 points that settle a minimum, and its search for lower states, in the DFT code, 15 runs (51 atoms): 36 to 154 s each on one H100.", "rev-vdW-DF2 single points that steer the search in the DFT code, 5 runs (51 atoms): 10 to 21 s each on one H100.", "rev-vdW-DF2 points that settle a saddle, and its search for lower states, in the DFT code, 13 runs (51 atoms): 39 to 97 s each on one H100.", "PBEsol scan of a sheet's lattice constant in the DFT code (2 atoms): 7 s on 8 vCPUs (AMD EPYC).", "PBEsol relaxation of a clean slab, 2 runs (50 atoms): 7 to 28 s each on 16 vCPUs (AMD EPYC).", "PBEsol single point of a clean slab, with the search for lower states, in the DFT code (50 atoms): 20 s on 16 vCPUs (AMD EPYC).", "PBEsol states of a free atom in the DFT code (1 atoms): 46 s on 8 vCPUs (Intel Xeon).", "PBEsol points that settle a minimum, and its search for lower states, in the DFT code, 14 runs (51 atoms): 29 to 79 s each on one H100.", "PBEsol single points that steer the search in the DFT code, 9 runs (51 atoms): 9 to 16 s each on one H100.", "PBEsol points that settle a saddle, and its search for lower states, in the DFT code, 13 runs (51 atoms): 27 to 190 s each on one H100.", "HSE06+D3(BJ) single point of a clean slab, with the search for lower states, in the DFT code (50 atoms): 27 s on one H200.", "HSE06+D3(BJ) states of a free atom in the DFT code (1 atoms): 38 s on 8 vCPUs (Intel Xeon).", "HSE06+D3(BJ) single point of a clean slab, for its band edges, in the DFT code (50 atoms): 14 s on one H200.", "HSE06+D3(BJ) single points, with the search for lower states, in the DFT code (51 atoms): 27 s on one H100."]}